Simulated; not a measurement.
{"formula": "Ta6Nb", "space_group": "R-3", "property": "optical response and colour of a metal", "method": {"name": "r²SCAN", "program": "dft", "known_error": "In our tests on 21 metals, its reflectance near 633 nm missed the measured one by 4 percentage points in the median, but by 19 to 28 in copper, TiN and AuAl₂, and in an earlier test by 38 in VN."}, "notes": ["The spectrum is that of independent particles, without local fields or spin–orbit coupling. The free electrons' damping isn't calculated, but taken as 0.1 eV. The transitions between bands are smeared by 0.1 eV, and their lifetimes, which would smooth peaks and dips, are left out.", "A reflectance is a flat surface's at normal incidence, and the colour is that of its mirror reflection in daylight. They and ε are means over polarisations. The film is free-standing and has that mean ε, and the sunlight is AM1.5G. The sphere is far smaller than the wavelength, and a value for a range is a mean over photon energy. The dip is the lowest clear local minimum from 390 to 750 nm, and its place is only rough.", "The lowest plasmon is taken as the first energy at which ε₁ rises through zero with an ε₂ under 2, or under 5 if that zero is sharp. The strongest peak of energy loss can lie far higher. Over 8 eV ε₁ often grazes zero, so the plasmon can be many eV wide, and another zero could have counted. Its energy hasn't been tested against measurement."], "values": {"unscreened_plasma_energy_of_free_electrons_eV": 7.6, "least_unscreened_plasma_energy_over_polarisations_eV": 7.52, "polarisation_of_plasmon_and_onset": "none, as they are those of the mean ε", "lowest_plasmon_eV": 20.19, "interband_onset_eV": null, "reflectance_percent": {"450 nm": 43, "550 nm": 37, "633 nm": 52, "650 nm": 58}, "permittivity_at_633_nm": {"ε1": -4.0, "ε2": 7.1}, "dip_in_reflectance": {"wavelength_nm": 560, "reflectance_percent": 36}, "interband_ε2": {"0.5 eV": 22, "0.75 eV": 8.5, "1 eV": 7.3, "1.25 eV": 8.0, "1.5 eV": 7.8, "2 eV": 6.5, "3 eV": 16, "5 eV": 16}, "plasmonic_quality_−ε1/ε2_at_633_nm": 0.56, "colour_CIELAB": {"L*": 69, "a*": 10, "b*": -4, "C*": 11}, "sunlight_absorbed_by_an_opaque_piece_percent": 32, "daylight_through_a_10_nm_film_percent": 43, "width_of_hyperbolic_range_eV": 0.0, "absorption_of_a_small_sphere_in_water_um2_per_um3": {"400 to 700 nm": 18, "700 to 1350 nm": 3.7}, "mean_interband_ε2_from_800_to_2500_nm": 9.1}, "structure": {"cell": {"a": 12.365, "c": 2.863}, "sites": [["Ta", "18f", 0.0476, 0.2382, 0.6743], ["Nb", "3a", 0, 0, 0]], "relaxed_in": "r²SCAN", "starting_structure": "a calculated one from the Alexandria database"}, "ground_state": {"method": "r²SCAN", "program": "dft", "energy_above_hull_meV_per_atom": 7, "magnetic_order": "none"}, "notes_on_the_results": {"notes": ["The DFT code found the electrons' ground state again for the spectrum, with its own PAW datasets, at the structure that an earlier build had relaxed. The spectrum's ε₁ includes, at each photon energy, the part from the empty bands above those that are summed, and from the atoms' cores where their datasets allow that.", "The free electrons' plasma energy is 7.60 eV (7.5 across c and 7.8 along c). The mean ε₁ first rises through zero at 2.11 eV, but with an ε₂ of 8.0 that is too damped to count as a plasmon. The lowest zero that is sharp, or has little loss, is the plasmon at 20.19 eV.", "Up to 8 eV, the mean ε₂ of the transitions between bands has local peaks of 17 at 3.3 eV and 23 at 5.5 eV. It is already over 1 at 0.3 eV, the lowest energy that is looked at, so no onset is given. A clear window, in which it stays under 1 just above the plasmon, is looked for only where the plasmon lies under 5 eV.", "Between 0.5 and 5 eV, a small sphere of it in water absorbs with its most prominent peak at 1.98 eV, where its cross-section for each volume is 30 μm² per μm³ and ε is −3.4 + 7.1i. The sphere's plasmon needs ε₁ near −3.5 and a small ε₂."]}, "run_times": {"this_property": ["r²SCAN single point with independent-particle optics (7 atoms, 540 k-points, 76 empty bands, k·p interpolation between the k-points): 55 s on 16 vCPUs (Intel Xeon)."]}}